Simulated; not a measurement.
{"material": "amorphous In₃₂Zn₃₀Zr₂₃Hf₁₅ oxide", "nominal_atomic_percent": {"Hf": 5.91, "In": 12.6, "O": 60.63, "Zn": 11.81, "Zr": 9.06}, "how_its_cells_were_made": "The learned potential PET-MAD-S 1.6 cooled 6 melts of about 100 atoms (starting temperature 3700 to 4100 K) at 81 to 250 K/ps, with its pressure corrected to DFT's, to 45% of their starting temperature, and then to 300 K in a few ps. VASP, in r²SCAN+rVV10 without spin, then relaxed each glass's atoms and volume at 0 K. Springs kept the hot anions from pairing. So fast a quench leaves more disorder than a real glass has, and the composition may really crystallise or unmix.", "cell": "Number 5 of 6. One cell's values scatter about the glass's.", "atoms_in_the_cell": {"Hf": 6, "In": 12, "O": 60, "Zn": 12, "Zr": 9}, "structure": {"method": "A learned potential's quench, last relaxed in r²SCAN+rVV10 by our DFT code.", "cubic_cell_side_angstrom": 10.795, "positions_angstrom": {"Hf": [[2.58, 1.23, 3.07], [1.47, 5.11, 6.39], [1.39, 4.48, 1.93], [6.8, 5.69, 0.98], [5.05, 9.3, 4.82], [0.05, 8.03, 6.13]], "In": [[9.04, 8.5, 9.84], [6.28, 6.13, 7.24], [7.23, 9.66, 1.68], [3.74, 0.15, 10.63], [10.5, 10.0, 3.23], [3.1, 8.0, 7.95], [7.3, 4.42, 4.08], [9.15, 3.3, 10.57], [7.79, 7.57, 4.32], [7.98, 0.56, 9.21], [5.62, 8.34, 10.0], [0.26, 0.76, 0.19]], "O": [[1.17, 0.09, 2.02], [6.59, 2.51, 4.9], [4.92, 6.73, 0.79], [3.87, 3.8, 9.11], [1.21, 0.91, 4.66], [3.98, 9.5, 6.65], [7.39, 7.69, 0.3], [0.53, 6.5, 5.01], [1.29, 1.1, 7.36], [9.85, 2.03, 1.26], [9.45, 1.87, 6.31], [0.07, 3.91, 5.71], [2.83, 6.67, 6.39], [2.97, 3.83, 6.32], [9.15, 9.82, 8.11], [6.93, 1.54, 7.58], [6.83, 0.8, 2.46], [1.33, 9.2, 7.21], [6.59, 10.25, 5.85], [9.23, 0.63, 4.06], [7.64, 6.15, 2.86], [0.34, 9.69, 10.03], [3.98, 2.65, 3.73], [2.21, 8.09, 1.65], [2.61, 5.41, 3.51], [7.91, 5.71, 5.7], [1.25, 3.99, 8.21], [8.5, 10.26, 0.14], [4.62, 1.34, 9.13], [9.91, 1.62, 9.27], [4.84, 6.87, 8.65], [8.96, 3.29, 3.57], [3.82, 1.32, 1.5], [2.21, 6.47, 9.53], [5.18, 9.61, 0.85], [3.36, 9.08, 9.73], [3.83, 1.42, 6.68], [5.23, 4.91, 4.64], [0.11, 6.48, 7.53], [6.07, 4.03, 2.14], [3.79, 7.92, 3.84], [2.06, 1.38, 10.0], [0.49, 4.2, 0.15], [5.84, 4.08, 7.22], [5.86, 7.58, 5.75], [7.29, 2.34, 10.23], [6.44, 9.75, 8.7], [3.63, 10.7, 4.28], [5.99, 4.79, 10.11], [8.64, 5.14, 0.58], [9.14, 8.55, 2.59], [0.38, 6.13, 2.33], [6.37, 8.83, 3.37], [10.42, 7.14, 10.55], [3.18, 4.56, 1.06], [1.23, 2.85, 3.02], [9.45, 4.43, 8.68], [7.91, 7.19, 8.15], [9.01, 8.55, 5.65], [1.03, 9.0, 4.55]], "Zn": [[4.26, 4.51, 2.84], [9.49, 6.74, 1.62], [7.62, 8.94, 7.16], [5.49, 2.1, 2.17], [9.03, 5.7, 7.26], [4.18, 8.24, 1.88], [0.16, 10.59, 8.29], [4.25, 6.45, 5.09], [1.54, 8.35, 10.69], [10.31, 2.84, 7.73], [8.43, 1.73, 2.43], [5.27, 0.13, 7.59]], "Zr": [[2.64, 2.37, 8.32], [7.74, 1.12, 5.64], [1.76, 7.25, 3.44], [5.87, 3.02, 8.97], [0.31, 5.55, 9.5], [3.93, 5.48, 10.2], [2.32, 10.72, 6.03], [10.5, 2.42, 4.51], [4.67, 3.11, 5.6]]}}, "density": {"method": "The volume that VASP's r²SCAN+rVV10 gave after the learned potential's quench.", "known_error": "It was 4% from the measured density (root mean square) in 45 oxide glasses and dense films.", "g_per_cm3": 6.62}, "thermal_conductivity": {"method": "Calculated by the harmonic theory of Allen and Feldman, in r²SCAN+rVV10 without spin, by our plane-wave PAW DFT code. That relaxed the cell's atoms again at its volume, to 0.003 eV/Å, and found its force constants by perturbation theory, at 500 eV and Γ. They were interpolated to 4×4×4 wavevectors, with the long-ranged forces of the Born charges. A mode's diffusivity sums its couplings to the others by the heat flux, and we gave that sum's delta function a Gaussian's standard deviation of 1 meV, which is four spacings of the lower half of the modes. The modes have Bose–Einstein statistics, and the structure is frozen at every temperature. Anharmonicity, the long free paths of sound waves, any electrons' heat and a film's interfaces are left out.", "known_error": "It usually reads low, and it failed its check on films. For about 55 bulk oxide glasses at room temperature, it gave a median 0.8 of the measured value, and 0.65 to 1.1 for eight in ten. About a quarter of those were measured as diffusivities, which we multiplied by our own heat capacities. For 19 oxide and nitride films the median was 0.8 too, but that range was 0.5 to 1.6, and it predicted the changes between one laboratory's films no better than assuming none. In–Zn and In–Ga–Zn oxides read 0.45 to 0.75, and no oxide of Hf or Zr could be checked. Other temperatures are nearly unchecked, and the cold values can be much lower still, as Si₃N₄'s was at 100 K.", "at_300_k_w_per_m_k": 0.859, "along_x_y_and_z_at_300_k_w_per_m_k": [0.858, 0.887, 0.833], "by_temperature_w_per_m_k": {"100 K": 0.459, "150 K": 0.619, "200 K": 0.73, "250 K": 0.806, "300 K": 0.859, "400 K": 0.923, "500 K": 0.958, "600 K": 0.978}}, "dielectric_response": {"method": "Perturbation theory in r²SCAN+rVV10 by our DFT code, on a shifted 2×2×2 mesh, with the ions' part from the harmonic modes at Γ. One soft mode can dominate that part in a cell.", "known_error": "These weren't themselves checked against measurements. In 356 oxide cells both constants were a median 2% above those of a method in VASP, whose static constant erred by about 25% against measured oxides. That one was 1.6 to 1.8 times too high for five of nine films with much La or Zr, and only 0.4 to 0.6 of the four highest measured constants, those of Nb₂O₅, SrTa₂O₆, LaLuO₃ and a bismuth borate.", "electronic_dielectric_constant": 4.34, "static_dielectric_constant": 18.8, "mean_born_charges_e": {"Hf": 5.01, "In": 3.35, "O": -2.37, "Zn": 2.2, "Zr": 5.09}}, "notes_on_the_results": {"remarks": ["1 of the 6 melts showed Bragg peaks at first, and ended amorphous only when cooled again, faster."]}, "run_times": ["r²SCAN+rVV10 relaxation, perturbation theory with a field and Allen–Feldman sums in our DFT code (99 atoms): 775 s on 16 vCPUs (AMD EPYC)."]}